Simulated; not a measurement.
{"formula": "Sc4Cu3Au2", "space_group": "C2/m", "property": "relaxed structure and formation energy", "method": {"name": "r²SCAN", "program": "our DFT code", "known_error": "On alloys and other crystals with few anions or none in our tests, it missed measured formation enthalpies by 0.05 eV per atom and volumes by 1.5% on average. Its competing phases and elements may have used any of our builds. Put on one zero, their energies agreed within 0.13 meV per atom in nine of ten, but about one magnetic run in fifty ended in another state."}, "notes": ["A learned potential took the relaxation's first steps, and DFT finished it. No distortion of lower symmetry was looked for, except any that an order of spins or orbitals brings, so the crystal may be unstable against one.", "The values with spin–orbit coupling rest on a further run, with no atom moved. All the others leave it out. In our tests on six compounds, our DFT code and VASP differed by 0.01 eV per atom on average in the coupling's effect on the formation energy.", "The hull is built from a list of measured and predicted phases of these elements, in the same method. Most of those were relaxed by a learned potential and then loosely by DFT, which in a few left the potential's cell as it was.", "In our tests the cohesive energies of 22 transition metals missed by 0.4 eV per atom on average, and a compound carries its elements' errors in proportion.", "The states at the Fermi level are averaged over about 0.1 eV.", "A label such as Sc1 counts that element's sites, in the structure's order.", "The formation energy is relative to hcp Sc (ferromagnetic in r²SCAN, unlike the real metal; the moments lower that metal by about 40 meV per Sc atom), fcc Cu and fcc Au.", "Our list of phases has no other structure of this formula, so none was compared."], "values": {"formation_energy_eV_per_atom": -0.444, "energy_above_hull_meV_per_atom": 86, "cohesive_energy_eV_per_atom": 4.29, "band_gap_eV": 0.0, "states_at_fermi_level_per_eV_per_atom": 0.58, "unenhanced_sommerfeld_coefficient_mJ_per_K2_per_mol_of_atoms": 1.36, "density_g_per_cm3": 8.06, "volume_Å3_per_atom": 17.5, "magnetic_order": "none", "formation_energy_with_spin_orbit_eV_per_atom": -0.464, "band_gap_with_spin_orbit_eV": 0.0, "states_at_fermi_level_with_spin_orbit_per_eV_per_atom": 0.57, "dimensions_of_bonding": 3, "is_polar": false, "nearest_neighbours_Å": {"Cu–Cu": 2.34, "Sc–Cu": 2.61, "Cu–Au": 2.76}, "neighbours": {"Sc1": "6 Cu at 2.61 to 3.07 Å, 4 Au (3 at 2.86 and 1 at 3.30 Å) and 4 Sc (1 at 3.03, 2 at 3.30 and 1 at 3.49 Å)", "Sc2": "4 Cu (1 at 2.72, 2 at 2.80 and 1 at 3.10 Å), 4 Au (2 at 2.86, 1 at 2.90 and 1 at 3.40 Å) and 6 Sc at 3.18 to 3.49 Å", "Cu1": "8 Sc (2 at 2.72, 4 at 2.80 and 2 at 3.10 Å)", "Cu2": "1 Cu at 2.34 Å, 6 Sc at 2.61 to 3.07 Å and 3 Au (1 at 2.76 and 2 at 2.79 Å)", "Au": "3 Cu (1 at 2.76 and 2 at 2.79 Å) and 8 Sc (6 at 2.86 to 2.90 and 2 at 3.30 to 3.40 Å)"}, "lowest_mixture_of_other_formulas": [{"formula": "Sc2Cu7", "space_group": "C2/m", "share_of_atoms": 0.429, "formation_energy_eV_per_atom": -0.219, "structure_is_from": "our own calculations"}, {"formula": "Sc2Au", "space_group": "Pnma", "share_of_atoms": 0.381, "formation_energy_eV_per_atom": -0.715, "structure_is_from": "the Materials Project"}, {"formula": "ScAu", "space_group": "Cmcm", "share_of_atoms": 0.191, "formation_energy_eV_per_atom": -0.86, "structure_is_by_analogy": true}], "energy_above_that_mixture_meV_per_atom": 86}, "structure": {"cell": {"a": 8.879, "b": 4.484, "c": 8.081, "beta": 101.73}, "sites": [["Sc", "4i", 0.0694, 0, 0.3433], ["Sc", "4i", 0.3555, 0, 0.1043], ["Cu", "2a", 0, 0, 0], ["Cu", "4i", 0.3681, 0, 0.4429], ["Au", "4i", 0.259, 0, 0.7393]], "relaxed_in": "r²SCAN", "before_relaxation": {"source": "a calculated one from the Alexandria database", "space_group": "C2/m", "cell": {"a": 8.927, "b": 4.503, "c": 8.207, "beta": 101.71}, "sites": [["Sc", "4i", 0.0662, 0, 0.3422], ["Sc", "4i", 0.355, 0, 0.1045], ["Cu", "2a", 0, 0, 0], ["Cu", "4i", 0.367, 0, 0.442], ["Au", "4i", 0.2636, 0, 0.7432]]}}, "notes_on_the_results": {"notes": ["The ScAu in the mixture lies 5 meV per atom below a measured form, which is in space group Pm-3m (COD 1510291).", "No lower state came from starting with parallel or opposed spins."]}, "run_times": {"relaxation_and_ground_state": ["The learned potential PET-MAD, first guess at the structure, which DFT may not use (9 atoms): 8 s on 4 vCPUs (AMD EPYC).", "Our DFT code, r²SCAN single point, 8 runs (9 atoms): from 13 s (64 k-points, spin-polarised) to 50 s (200 k-points, spin-polarised, light settings) on 4 vCPUs (Intel Xeon), summing to 4.3 min.", "Our DFT code, r²SCAN single point, 3 runs: from 10 s (9 atoms, 576 k-points) to 42 s (18 atoms, 100 k-points, spin-polarised, light settings) on 16 vCPUs (Intel Xeon), summing to 78 s.", "Our DFT code, r²SCAN relaxation (9 atoms, 288 k-points, 5 steps): 17 s on 16 vCPUs (Intel Xeon).", "Our DFT code, r²SCAN single point with band energies (9 atoms, 300 k-points, bands at 390 k-points): 38 s on 16 vCPUs (Intel Xeon).", "Our DFT code, r²SCAN single point with density of states (9 atoms, 147 k-points, 1,176-point k-mesh for the density of states): 10 s on 16 vCPUs (Intel Xeon).", "Our DFT code, r²SCAN+SOC single point with density of states (9 atoms, 147 k-points, 1,176-point k-mesh for the density of states): 65 s on 16 vCPUs (Intel Xeon).", "Together these used 73 vCPU-minutes."]}}